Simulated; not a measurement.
{"what": "The least recoil energy that knocks GeH off a surface, as in sputtering and in the ion step of plasma atomic layer etching", "surface": "Si₀.₅Ge₀.₅(100)-(2×1), with one H on each dimer atom", "kick": "It's given to the group GeH, led by its Ge, along the outward normal.", "series": "Other records change the material, its ending, the modifier, its coverage, the kicked atoms or the angle.", "method": "Born–Oppenheimer molecular dynamics in plane-wave PAW DFT, with r²SCAN in VASP, a cutoff of 400 eV and no dipole correction. It has a shifted 2×2 mesh, Gaussian smearing of 0.08 eV, whose free energy it follows, and the PAW files Ge, H and Si.", "search": "The kicked atoms are given one common velocity, and the rest start still, at 0 K. Velocity Verlet moves them on VASP's forces, with no thermostat and a time step that keeps each move under about 0.1 Å. As bonds stretch, the electrons are solved again from spin-polarised starts, and a lower state is taken. A trial near the threshold then goes back to about where that state became the lower. The energy that it still gains is added to the outward motion of the kicked atoms and their ligands. A trial ends once the leading atom has turned back, or has come clear, with whatever it carries, by 2.5 Å more than the covalent radii's sum and at least 4 Å, or by 0.8 Å less once it's over the whole slab and pulled by under 0.2 eV/Å. One that does neither in 1.6 ps or 700 steps, or that nears the slab's next image, counts as not leaving. One that is clear counts as leaving if it has energy to spare. That is its kinetic energy along the normal, less the binding that remains and the numerical drift of the total energy, of which a hot molecule, or one with atoms that weren't kicked, is charged only its rise's share. The binding comes from the slab and the fragment calculated apart, each neutral and as it stands. Kicks are tried until one that takes it off and one that doesn't lie within 6%. That assumes that a stronger kick never does less, which can fail where the atom runs into others or can take them with it. Where that seemed likely, a weaker kick was tried too.", "limits": "This is one site and one direction, and counts only the first flight. What leaves is taken to be neutral, and the electrons stay in their lowest state that was found. Their total spin is free to change, which a real flight may be too quick for, and would then cost more. There are no vibrations, which would spread the threshold, and no spin–orbit coupling, which would lower it for a heavy open-shell atom. It isn't the ion energy at which sputtering begins, since an ion passes on only part of its energy, and that has to be turned outwards.", "check_against_measurements": "Three thresholds in r²SCAN were checked against electron-beam damage. A threshold's largest part is the energy to free an atom, which was checked by 24 elements' cohesive energies, without zero-point or spin–orbit terms. In r²SCAN those are a mean of 0.36 eV (6%) off, and the differences between elements 0.51 eV (25%), of which 94% have the right sign. The three thresholds meet the marks that were set beforehand, and those differences miss theirs, of 20%. Neither check has a surface of this sort, so it's unchecked.", "slab": "Ge₂₈H₂₄Si₂₈, over 122 Å². The slab was cut from the bulk crystal, with 7 atomic layers and an H-capped back. The lowest 2 layers and their H are held. The alloy is one random arrangement, with each layer half Ge and every dimer Si–Ge, whereas Ge gathers at a real face. Its lattice is r²SCAN+rVV10's, from our DFT code. Its free atoms were relaxed in r²SCAN in VASP, to a largest force of 0.03 eV/Å.", "threshold_in_r²SCAN": {"eV": 9.06, "between_eV": [9.033, 9.53], "found": "where the spare energy vanishes, by interpolation", "the_Ge_leaves_just_above_it_as": "GeH", "ratio_to_the_frozen_removal_energy": 1.45, "note": "After a kick of 9.033 eV, GeH comes clear, but too slowly along the normal to get away. It then still has 0.9 eV of sideways motion, and wasn't followed further, so it might bounce off, and a kick under this threshold remove it in the end."}, "the_kicked_atoms": {"about": "In r²SCAN, before the kick. Bonds are judged by distance, up to 1.25 times the covalent radii's sum, but none is counted between a compound's cations, and only one for an H on a non-metal. Bader's charges scatter by about 0.1 e between like atoms, and divide a bond between the host's own atoms unreliably.", "kicked_mass_Da": 73.6, "depth_of_the_Ge_under_the_highest_atom_Å": 1.46, "bonds_to_the_rest_Å": {"Ge–Ge": [2.45], "Ge–Si": [2.41, 2.45]}, "bonds_within_the_group_Å": {"Ge–H": [1.54]}, "Bader_charges_e": {"the_kicked_Ge": 0.1, "the_whole_group": -0.17, "mean_of_the_atoms_that_hold_it": {"Ge": -0.13, "Si": 0.48}}, "the_slab's_gap_on_these_k_points_eV": 1.71}, "frozen_removal_energy": {"about": "The energy to take the kicked atoms far away with every atom frozen, theirs and the slab's, as single points on the r²SCAN structure. The slab and the free atoms are each neutral, and each the lowest that a few starting spins led to. The other methods start from r²SCAN's electronic states, and only rVV10 has long-range dispersion. Nothing relaxes, so it's more than a desorption energy.", "eV": {"r²SCAN": 6.24, "r²SCAN+rVV10": 6.4, "PBEsol": 6.31, "RPBE": 5.41, "HSE06": 6.33}, "the_methods": "agree that it costs energy", "spread_eV": 0.99, "spread_%_of_r²SCAN's": 15.9, "moments_in_r²SCAN_μB": {"free GeH": 1, "the slab that is left": 1.0}}, "trials_in_r²SCAN": [{"kick_eV": 9.033, "outcome": "GeH comes clear, but would fall back", "after_fs": 242, "steps_calculated": 214, "highest_rise_of_the_group's_centre_Å": 4.54, "kinetic_energy_along_the_normal_eV": 0.07, "binding_that_remains_eV": 0.1, "spare_eV": -0.03, "gained_by_changes_of_spin_state_eV": 0.02, "drift_of_the_total_energy_%_of_the_kick": -0.3}, {"kick_eV": 9.53, "outcome": "GeH leaves", "after_fs": 191, "steps_calculated": 187, "highest_rise_of_the_group's_centre_Å": 4.73, "kinetic_energy_along_the_normal_eV": 0.62, "binding_that_remains_eV": 0.11, "spare_eV": 0.51, "gained_by_changes_of_spin_state_eV": 0.03, "drift_of_the_total_energy_%_of_the_kick": -0.2}], "the_slowest_flight_that_left": {"about": "In r²SCAN, after the kick of 9.53 eV. The rise, the kinetic energy and the pull are along the normal, for the centre of mass of the kicked atoms with any ligands that hung on them, less any that have broken away. Their moment is that within the PAW spheres, which hold only part of it.", "columns": ["fs", "rise_Å", "kinetic_energy_eV", "the_cell's_potential_energy_eV", "pull_back_eV_per_Å", "moment_μB"], "rows": [[10.32, 0.51, 8.67, 0.83, 3.09, 0.0], [21.69, 1.02, 6.73, 2.57, 4.21, 0.0], [35.46, 1.55, 4.57, 4.43, 3.52, 0.0], [50.18, 2.02, 3.43, 4.68, 1.81, 0.0], [68.05, 2.52, 2.56, 5.55, 1.61, 0.0], [88.24, 3.0, 1.92, 5.91, 1.22, 0.0], [112.58, 3.51, 1.45, 6.86, 0.7, 0.0], [140.42, 4.01, 1.02, 6.7, 0.83, 0.23], [174.02, 4.51, 0.7, 6.92, 0.64, 0.28]], "hardest_pull_eV_per_Å": 4.24, "at_a_rise_of_Å": 1.19, "as_GeH_comes_clear": {"angle_from_the_normal_deg": 48, "kinetic_energy_of_its_sideways_motion_eV": 0.77, "kinetic_energy_of_its_rotation_and_vibration_eV": 0.41, "kinetic_energy_of_the_slab_eV": 0.74, "largest_move_of_an_atom_of_the_slab_Å": 0.96}}, "tests_of_the_method": {"The frozen removal energy in r²SCAN on a Γ-centred 3×3 mesh": {"eV": 6.24, "difference_eV": 0.0, "difference_%": 0.0}}, "structure": {"about": "In Å, with atoms counted from 0.", "cell": [[11.067, 0.0, 0.0], [0.0, 11.067, 0.0], [0.0, 0.0, 24.6]], "symbols": ["Si", "Si", "Ge", "Si", "Ge", "Si", "Ge", "Ge", "Ge", "Si", "Ge", "Si", "Si", "Si", "Ge", "Ge", "Si", "Ge", "Ge", "Si", "Ge", "Si", "Si", "Ge", "Si", "Ge", "Si", "Ge", "Si", "Ge", "Ge", "Si", "Ge", "Si", "Si", "Ge", "Si", "Ge", "Ge", "Si", "Ge", "Si", "Si", "Ge", "Ge", "Ge", "Si", "Si", "Si", "Ge", "Si", "Ge", "Si", "Ge", "Si", "Ge", "H", "H", "H", "H", "H", "H", "H", "H", "H", "H", "H", "H", "H", "H", "H", "H", "H", "H", "H", "H", "H", "H", "H", "H"], "positions": [[8.3, 5.533, 2.959], [0.0, 8.3, 2.959], [8.3, 0.0, 2.959], [0.0, 2.767, 2.959], [2.767, 5.533, 2.959], [5.533, 8.3, 2.959], [2.767, 0.0, 2.959], [5.533, 2.767, 2.959], [9.683, 4.15, 4.343], [1.383, 6.917, 4.343], [9.683, 9.683, 4.343], [1.383, 1.383, 4.343], [4.15, 4.15, 4.343], [6.917, 6.917, 4.343], [4.15, 9.683, 4.343], [6.917, 1.383, 4.343], [0.055, 5.512, 5.702], [2.754, 8.278, 5.742], [11.064, 0.047, 5.761], [2.722, 2.809, 5.672], [5.534, 5.534, 5.721], [8.256, 8.3, 5.685], [5.55, 11.046, 5.715], [8.334, 2.74, 5.787], [1.366, 4.125, 7.134], [4.163, 6.92, 7.224], [1.399, 9.705, 7.058], [4.115, 1.384, 6.985], [6.936, 4.166, 7.061], [9.664, 6.899, 6.986], [6.907, 9.665, 7.171], [9.717, 1.401, 7.233], [2.729, 5.491, 8.616], [5.537, 8.306, 8.647], [2.767, 11.056, 8.361], [5.536, 2.775, 8.365], [8.276, 5.544, 8.36], [11.053, 8.326, 8.363], [8.342, 11.059, 8.639], [0.038, 2.762, 8.582], [4.227, 4.078, 9.95], [6.988, 6.837, 9.846], [4.083, 9.777, 9.839], [6.827, 1.436, 9.937], [9.633, 4.238, 9.854], [1.286, 6.985, 9.929], [9.784, 9.611, 9.916], [1.457, 1.285, 9.824], [6.066, 5.081, 11.116], [8.8, 7.782, 11.122], [4.993, 0.453, 11.114], [7.776, 3.325, 11.162], [10.526, 6.05, 11.139], [2.265, 8.878, 11.125], [0.508, 10.594, 11.073], [3.258, 2.177, 11.147], [7.483, 4.721, 2.046], [9.133, 6.326, 2.044], [0.831, 9.102, 2.049], [10.237, 7.505, 2.044], [7.467, 10.225, 2.018], [9.121, 0.841, 2.006], [10.257, 1.954, 2.036], [0.807, 3.582, 2.037], [3.584, 6.371, 2.0], [1.93, 4.685, 2.029], [6.342, 9.119, 2.042], [4.724, 7.488, 2.036], [1.928, 10.234, 2.017], [3.598, 0.842, 2.015], [6.372, 3.599, 2.017], [4.704, 1.916, 2.021], [5.721, 5.489, 12.507], [8.372, 8.155, 12.558], [5.344, 0.043, 12.503], [8.187, 2.981, 12.611], [10.865, 5.653, 12.534], [2.665, 8.533, 12.577], [0.165, 11.002, 12.465], [2.829, 2.523, 12.589]], "held_atoms": [0, 1, 2, 3, 4, 5, 6, 7, 8, 9, 10, 11, 12, 13, 14, 15, 56, 57, 58, 59, 60, 61, 62, 63, 64, 65, 66, 67, 68, 69, 70, 71], "kicked_atoms": [55, 79], "direction_of_the_kick": [0, 0, 1], "moves_of_over_0.2_Å_by_the_end_of_the_trial_at_9.53_eV": {"Ge 25": [0.01, 0.12, 0.17], "Si 28": [-0.06, -0.05, 0.19], "Si 34": [0.18, 0.02, 0.22], "Ge 35": [-0.08, -0.11, 0.27], "Ge 38": [-0.09, 0.05, 0.25], "Ge 40": [-0.41, -0.21, 0.14], "Si 42": [0.1, 0.02, 0.33], "Ge 43": [-0.11, -0.03, 0.32], "Si 47": [0.13, 0.27, -0.08], "Si 48": [-0.16, -0.14, 0.05], "Si 50": [0.16, -0.3, 0.68], "Ge 53": [-0.02, 0.1, 0.18], "Si 54": [0.1, 0.24, 0.04], "Ge 55": [1.09, -1.07, 4.73], "H 74": [0.43, -0.79, 0.33], "H 77": [-0.13, 0.11, 0.21], "H 78": [0.06, 0.25, 0.03], "H 79": [1.09, -2.56, 4.39]}}, "run_times": ["r²SCAN relaxation in VASP (80 atoms): 371 s on 32 vCPUs (AMD EPYC).", "single point in VASP (r²SCAN), 6 runs (78 to 80 atoms): 66 to 592 s each on 32 vCPUs (AMD EPYC, Intel Xeon).", "single points of a free atom or molecule in VASP, in several spin states (r²SCAN), 3 runs (2 atoms): 67 to 144 s each on 16 vCPUs (AMD EPYC, Intel Xeon).", "a leg of a r²SCAN trajectory in VASP, 6 runs (80 atoms): 2,852 to 4,804 s each on 32 vCPUs (AMD EPYC, Intel Xeon).", "single points in VASP (r²SCAN, r²SCAN+rVV10, PBEsol, RPBE), 2 runs (78 to 80 atoms): 171 to 284 s each on 32 vCPUs (AMD EPYC).", "single points of a free atom or molecule in VASP, in several spin states (r²SCAN, r²SCAN+rVV10, PBEsol, RPBE) (2 atoms): 72 s on 16 vCPUs (Intel Xeon).", "r²SCAN single point in VASP, with Bader's charges by critic2 (80 atoms): 160 s on 32 vCPUs (AMD EPYC).", "single points in VASP (r²SCAN, HSE06), 2 runs (78 to 80 atoms): 586 to 2,143 s each on 32 vCPUs (AMD EPYC).", "single points of a free atom or molecule in VASP, in several spin states (r²SCAN, HSE06) (2 atoms): 84 s on 16 vCPUs (AMD EPYC)."]}